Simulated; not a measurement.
{"formula": "Ge", "space_group": "Fd-3m", "property": "point defect", "of": {"defect": "Te on Ge's site"}, "method": {"name": "HSE06 supercell at one k-point, with the atoms relaxed from where r²SCAN left them after a search in PBEsol, and corrected for its size, with r²SCAN's changes of energy in a larger supercell of 128 atoms", "program": "VASP 6.6.1, with our DFT code for the band gap and the permittivities, our DFT code for the step to the valence-band top, and pydefect 0.10.1 for the correction", "known_error": "This sort of defect wasn't checked systematically, but donors' levels deeper than 0.1 eV were 0.3 eV from measured ones on average, and anion vacancies' 0.5 eV; those tests had no larger supercell and no relaxation in the hybrid. This method failed a later check on impurities in Ge, which was that check's only host with a gap under 1 eV. It missed 9 of 19 measured levels, and we allowed at most a fifth. With each missed one put at a band edge, it was off by 31% of the gap on average, and a guess of mid-gap by 24%. That leaves out 11 more, which it hadn't settled or hadn't been run for. Any check of this hybrid's levels against measurement, here or in the notes, used r²SCAN's step from the supercell's highest filled level to the valence-band top. None was repeated with the hybrid's own step, which is used here. That step is calculated in our DFT code, and is taken to be the same in VASP."}, "notes": ["Only the nearest neighbours are listed, so longer bonds may be left out."], "caution": "Some of these results are doubtful; see the notes after them.", "structure": {"origin_choice": 2, "cell": {"a": 5.673}, "sites": [["Ge", "8a", 0.125, 0.125, 0.125]], "relaxed_in": "r²SCAN", "starting_structure": "a measured one from the Crystallography Open Database"}, "values": {"host_band_gap_eV": 0.77, "stable_charges": [2, 1, 0], "further_charges_may_be_stable": true, "transition_levels": [{"charges": "+2/+1", "above_valence_band_eV": 0.51, "below_conduction_band_eV": 0.25}, {"charges": "+1/0", "above_valence_band_eV": null, "below_conduction_band_eV": null}], "capture_of_a_carrier": {"charge_before": 1, "captures": "hole", "zero_phonon_line_eV": 0.51, "relaxation_energy_eV": 0.15, "mean_phonon_energy_meV": 26, "huang_rhys_factor": null, "classical_barrier_to_nonradiative_capture_eV": null, "emission_peak_if_radiative_eV": 0.37, "emission_width_at_300_K_eV": 0.21}}, "measured": ["Measured on Ge (Fd-3m): defect level below the conduction band 93 meV (for Te, substitutional double donor, neutral state D0 (0/+)).", "Measured on Ge (Fd-3m): defect level below the conduction band 0.3 eV (for Te, double donor, deeper level).", "Measured on Ge (Fd-3m): defect level below the conduction band 0.3 eV (for Te, donor, second of two levels).", "Measured on Ge (Fd-3m): defect level below the conduction band 0.1 eV (for Te, double donor, 0/+)."], "ground_state": {"method": "r²SCAN", "program": "our DFT code", "energy_above_hull_meV_per_atom": 0, "magnetic_order": "none"}, "notes_on_the_results": {"notes": ["Charges from +2 to −4 were calculated, in a supercell of 54 atoms whose images lie 12.0 Å apart. There, at one mean-value k-point, away from Γ, VASP relaxed 26 defect structures with PBEsol, and then, with r²SCAN, the best at each charge that the defect held. A relaxation stops, often at its first step in the second functional, once it is predicted to gain under 4 meV more in the first or 8 meV in the second, and that gain is counted. One that runs out of steps may have up to 50 meV left. The size correction (after Kumagai and Oba) uses a static permittivity of 17.5. Across a direct gap of only 0.37 eV that permittivity may be too large, and so the correction too small.", "VASP then relaxed the perfect cell and seven of the defect's structures in HSE06, on the same lattice. The perfect cell's atoms hardly moved. The valence-band top is the perfect cell's highest level, moved by HSE06's own step from its k-point to the true top, and the gap of 0.8 eV is HSE06's by our DFT code. The step from the perfect cell's highest filled level to the valence-band top is 0.30 eV, by two HSE06 runs in our DFT code on r²SCAN's structures: the perfect supercell at its one k-point, and the crystal's own cell on a k-mesh. Having only one k-point shifts that level, usually downwards through the exact exchange, and counting the step from it cancels that error.", "With r²SCAN, VASP also relaxed the states that are stable or nearly so in a larger supercell, of 128 atoms whose images lie 16.0 Å apart, and corrected them likewise. That changed their energies by −0.01 eV at +2, 0.00 eV at +1 and +0.07 eV at 0. HSE06 wasn't run in that cell, and its energies at those charges are given the same changes.", "As the Fermi level rises through the gap, the defect's charge goes from +2 to +1, then 0. (+2/+1) lies 0.51 eV above the valence-band top and 0.25 eV below the conduction-band bottom. (+1/0) isn't settled: at a charge of 0, a further electron may well be held like the one before it, but this method can't show by how much. It isn't known whether the defect can turn negative.", "Counting from the valence-band top, the study from r²SCAN's energies, in the same gap, has (+2/+1) at 0.41 eV; (+1/0) at 0.74 eV.", "At a charge of +2, it has 4 Ge at 2.69 Å, where Ge had 4 Ge at 2.46 Å. At a charge of +1, with one unpaired electron and 61% of the atoms' spin on two Ge and one Te, it has 4 Ge at 2.67 to 2.70 Å, where Ge had 4 Ge at 2.46 Å.", "At a charge of 0 it can rearrange, but the best such structure that was found misses being stable by 0.05 eV where it comes nearest: it has 3 Ge at 2.68 Å, where Ge had 4 Ge at 2.46 Å, and lies 0.4 Å off the site, and one Ge atom has moved 1.3 Å away from the defect's site.", "The defect's own relaxation in HSE06 gained 0.00 eV at +2, 0.01 eV at +1, 0.02 eV at 0, 0.02 eV at −1, 0.01 eV at −2, 0.01 eV at −3 and 0.01 eV at −4.", "At a charge of +1 the defect can capture a hole from the valence-band top, which frees 0.51 eV. The atoms then move, by 2.1 amu^½ Å in mass-weighted distance, and give 0.15 eV to phonons, so the emission peaks at 0.37 eV. Of that relaxation, 0.02 eV is the correction for the cell's size, mostly for the ions' polarisation beyond it. The motion and its forces are only those within the cell. By the forces that set off that motion, the phonons' mean energy is 26 meV. That makes the band 0.15 eV wide at half its height in the cold, and 0.21 eV at 300 K. The classical barrier to capture and the Huang–Rhys factor are too sensitive to the small forces that were left on the initial structure to be given. Any error in HSE06's gap passes into these energies. Stiff modes rule the phonons' mean energy, so a Huang–Rhys factor made from it would be a lower bound. In our one test, HSE06 put the emission of C in GaN 0.6 eV too low.", "These further numbers aren't settled. By HSE06's own states, at +2, +1, 0, −1, −2, −3 and −4, (+1/0) lies 0.05 eV inside the conduction band.", "The remaining notes are on the crystal's structure and ground state.", "In r²SCAN, a gap as narrow as this crystal's is often half the real one, or less."]}, "run_times": {"this_property": ["Our DFT code, r²SCAN single point (2 atoms, 6×6×6 k-mesh): 4 s on 4 vCPUs (Intel Xeon).", "Our DFT code, HSE06 single point with band energies (2 atoms, 7×7×7 k-mesh, bands at 3 k-points): 10 s on 16 vCPUs (AMD EPYC).", "Our DFT code, r²SCAN single point with band energies (2 atoms, 7×7×7 k-mesh, bands at 4 k-points): 5 s on 4 vCPUs (Intel Xeon).", "Our DFT code, r²SCAN DFPT Γ-point phonons, permittivity and Born charges with their ground state (2 atoms, 9×9×9 k-mesh, 9×9×9 k-mesh for the density and further k-points of its own for the field's response): 20 s on 4 vCPUs (Intel Xeon).", "pydefect, finite-size charge corrections, 37 runs: 2 to 3 s each on 4 vCPUs, summing to 79 s.", "Our DFT code, HSE06 single point of the perfect supercell for the step to the valence-band top (54 atoms, 1 k-point): 22 s on 16 vCPUs (Intel Xeon).", "Our DFT code, HSE06 single point with band edges for the step to the valence-band top (2 atoms, 576 k-points): 7 s on 16 vCPUs (Intel Xeon).", "Its runs, timed or not, include those on the perfect crystal, and the semilocal search for the defect's structures."]}}